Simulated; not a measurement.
{"formula": "LiH", "space_group": "Fm-3m", "property": "the electronic and static permittivities, Born charges and optical vibrations at Γ", "method": {"name": "the dielectric response, starting from the crystal as relaxed in revPBE+D3", "program": "our DFT code", "run_in": "revPBE+D3", "as_run": ["Our DFT code calculated the response to a field and the vibrations at Γ by perturbation theory in revPBE+D3, for the relaxed crystal. The k-mesh may be coarse for the vibrations. It wasn't refined further, since a small error in their forces would change the static permittivity by under 4%."], "by_quantity": ["birefringence: revPBE+D3, of the electrons alone, at long wavelengths; in size", "refractive index: revPBE+D3, of the electrons alone, at long wavelengths"], "in_general": "Perturbation theory gives the electronic permittivity and, except in most magnets, the Born charges. Where it can't take the ground state's functional, another stands in. Harmonic vibrations give the ions' part. Against measurements, r²SCAN's electronic permittivity was typically 5% off (HSE06's 2%), at worst 31% high or 66% low, and the top frequency 3%. Across 120 crystals, r²SCAN's static permittivity was typically 4% off below 20, and 21% above. Our DFT code gives the electrons' response and force constants. A repeat uses VASP. Our own scripts take slopes where runs give only forces or Berry phases, impose symmetry and sum rules, find the modes, and apply Gonze and Lee's formulas."}, "notes": ["Our DFT code calculated the response to a field and the vibrations at Γ by perturbation theory in revPBE+D3, for the relaxed crystal. The k-mesh may be coarse for the vibrations. It wasn't refined further, since a small error in their forces would change the static permittivity by under 4%."], "values": {"electronic_permittivity": 4.55, "static_permittivity": 11.7, "refractive_index": 2.132, "birefringence": 0, "lowest_optical_vibration_at_Γ_in_cm⁻¹": 755, "highest_vibration_at_Γ_without_the_longitudinal_shift_in_cm⁻¹": 755, "highest_vibration_at_Γ_with_the_longitudinal_shift_in_cm⁻¹": 1209}, "structure": {"cell": {"a": 3.798}, "sites": [["Li", "4a", 0, 0, 0], ["H", "4b", 0.5, 0.5, 0.5]], "relaxed_in": "revPBE+D3", "starting_structure": "a measured one, of the deuterated compound, from the Crystallography Open Database"}, "notes_on_the_results": {"notes": ["Electronic permittivity ε∞, with the ions held: 4.55. Well below the gap and above the vibrations, the mean gives a refractive index of 2.132.", "Born charges in e, as means over directions: Li +1.00, H −1.00.", "Static permittivity, with the ions free and the cell held: 11.7. The ions' part comes from the vibration at 755 cm⁻¹, whose kinetic energy is 87% H and 13% Li.", "Optical vibrations at Γ, without the longitudinal shift, in cm⁻¹: 755* (×3). Those marked * are infrared-active. With the field that a long polar wave brings, the highest frequency in any direction is 1209 cm⁻¹."]}, "run_times": {"this_calculation": ["Our DFT code, revPBE+D3 DFPT Γ-point phonons, permittivity and Born charges with their ground state (2 atoms, 10×10×10 k-mesh, 12×12×12 k-mesh for the field's response in a reduced basis): 3 s on 4 vCPUs (Intel Xeon)."]}}